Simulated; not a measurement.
{"formula": "ZnWO4", "space_group": "P2/c", "property": "an insulator's band gap by Slater's half-occupation idea, a semilocal stand-in for GW", "method": {"name": "the DFT-1/2 method, starting from the crystal as relaxed in r²SCAN", "program": "VASP 6.6.1; Quantum ESPRESSO 7.5 for the free atoms' tabulated potentials", "run_in": "PBEsol-1/2", "in_general": "Ferreira, Marques and Teles's method (2008) adds to PBEsol the change in an atom's potential on losing half an electron, cut off to give the widest gap. It is self-consistent, without spin–orbit coupling. Quantum ESPRESSO's atomic code gives that change in the potential, and VASP the levels. Our own scripts trim the change, add it to the PAW data, choose the shells and radii, and find the band edges.", "caveats": ["Its base functional and its rule for d shells were kept here partly because the alternatives overshot measured gaps further, and this crystal may have been among those compared."]}, "values": {"band_gap_in_PBEsol-1/2_in_eV": 4.56, "excess_of_the_least_direct_gap_over_the_band_gap_in_PBEsol-1/2_in_eV": 0.08}, "structure": {"cell": {"a": 4.675, "b": 5.725, "c": 4.912, "beta": 90.57}, "sites": [["Zn", "2e", 0, 0.1797, 0.25], ["W", "2f", 0.5, 0.683, 0.25], ["O", "4g", 0.2438, 0.124, 0.5969], ["O", "4g", 0.2832, 0.394, 0.0635]], "relaxed_in": "r²SCAN", "starting_structure": "a measured one from the Crystallography Open Database"}, "notes_on_the_results": {"notes": ["Band gap in PBEsol-1/2, by VASP, on the structure that r²SCAN gave: 4.56 eV, indirect, from a point near k = (0.3, 0, −0.26) to the zone-boundary point k = (0, 0.5, 0). The least direct gap is 4.64 eV, at the zone-boundary point k = (0, 0.5, 0). Here k is in the reciprocal axes of the conventional cell.", "In plain PBEsol, the valence top's projection on the atoms' orbitals is 81% O p and 16% Zn d. Zn 3d came to hold a quarter of it once another shell had been corrected. Half an electron was taken from each of O 2p and Zn 3d.", "The radii were scanned on a coarser k-mesh, where plain PBEsol gives a gap of 2.88 eV. With O 2p's potential cut off at 1.15, 1.35 and 1.58 Å, the gap is 4.39, 4.58 and 4.35 eV, against 3.01 without it, so 1.34 Å was taken, at the peak of a curve through those. With Zn 3d's potential cut off at 0.78, 0.92 and 1.07 Å, the gap is 4.53, 4.58 and 4.53 eV, against 3.66 without it, so 0.92 Å was taken.", "With the correction, the projection is 88% O p at the valence top, and 77% W d at the conduction bottom.", "Band gap in r²SCAN itself, by our DFT code in the ground state: 3.29 eV, indirect, from a point near k = (0.01, 0.17, 0.28) to the zone-boundary point k = (0, 0.5, 0)."]}, "run_times": {"this_calculation": ["VASP, PBEsol-1/2 ground state and band-edge search, with the coarser runs that choose the correction (12 atoms, 72 k-points): 4.8 min on 16 vCPUs (Intel Xeon)."]}}